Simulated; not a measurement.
{"subject": "A step of wet etching: the Hf–O bond of Hf(OH)₂F–OHf(OH)₃, attacked in water by H₃PO₄, with 3 further water molecules", "context": "The cluster is a free molecule that stands for one site of HfO₂, with no lattice to hold it. A metal starts with at most four neighbours here, fewer than it has in many solids, and so may react far more easily than its film. Its levels include its uptake of water, which is taken to be fast, so they aren't like for like with a nonmetal's. It can take up only the case's own few waters, which it shares with any second metal, so it may still have too few. The etchant is met in hot phosphoric acid. Clusters and etchants are crossed systematically, so this needn't be a workable etch, and one step's rate isn't a film's etch rate.", "cluster_smiles": "[OH][Hf]([OH])([OH])[O:2][Hf:1]([OH])([OH])[F]", "etchant_smiles": "[OH:3]P(O)(O)=O", "numbered_atoms": "1 is the centre, 2 leaves it, and 3 or an atom like it attacks. Protons on N, O, S and halogens are free to move, so the names are of the starting forms.", "total_charge": 0, "method": {"search": "A learned potential (OrbMol-v2), with a correction for the solvent that we fitted to DFT, searched at random for the complexes, intermediates and saddles, with protons passing directly or by way of the other molecules. It kept only paths on which the named etchant breaks the named bond, though a water may bind the centre too, and which leave the cluster's other bonds whole. So an attack by another of the molecules, on another bond or on a capping group may be faster. It also left out structures with a further bridge to a metal, which can be much lower. Most of that search ran on a quicker network that we taught to copy the potential, which then refined the lowest. A second search tried more of the waters on each metal, and other ways of sharing them and their protons, at the minima and saddles of the likelier paths, and a third did so again at those that then seemed to decide the barrier. DFT converged those that seemed clearly lower, and ωB97M-V chose among them. B3LYP-D4 binds each of a metal's ligands about 10 kJ/mol more weakly than ωB97M-V. That, and its liking for H₃O⁺, were then allowed for in choosing those forms, the paths and the side wells. All structures are closed shells, so no path by way of radicals, or of the solid's own electrons and holes, was searched.", "structures_and_vibrations": "B3LYP-D4 in PySCF, in a C-PCM continuum of water with SMD's radii (but at least 2 Å for metals), then converged the lowest candidates, followed each saddle downhill to both its ends by relaxations in short steps, and gave the vibrations, by differences of its forces. Its basis is def2-SVP on H to F, and def2-TZVP on heavier atoms without the main groups' f functions, with diffuse functions on N, chalcogens and halogens. Every structure, vibration and energy here is from DFT or beyond. ", "energies": "Final energies are single points by PySCF, in the def2-TZVPD basis with density fitting, in SMD's continuum of water at 25 °C, with SMD18's radii for Br and I and at least 2 Å for each metal. Elements past Kr have def2's scalar-relativistic core potentials, and there is no other relativity, no spin–orbit coupling and no counterpoise correction. The second continuum is C-PCM, with 1.2 times the van der Waals radii (1.32 Å for H, and at least 2.4 Å for metals) and no surface tensions. The values in a vacuum are on the same structures. There most ions with two or more negative charges don't bind their last electrons, which only the basis holds in. CCSD(T) is a composite estimate of its basis limit in a vacuum, with ωB97M-V's solvation energy added: Hartree–Fock in quadruple zeta, MP2's correlation extrapolated from triple and quadruple zeta (both by PySCF), and Psi4's DLPNO-CCSD(T) less its local MP2 in triple zeta, with its normal cut-offs, but for a tight one on pairs and looser ones on triples. The bases are jun-cc-pV(n+d)Z for H, B to F and Al to Cl, cc-pwCVnZ for the d block, and aug-cc-pwCVnZ less its highest diffuse shell for the heavier p block, with core potentials from Cu on. The d block's outer cores and the heavier p block's d shells are correlated, and other cores are frozen. On 14 small reactions of ours, the local approximation was 0.014 eV (0.6% of their mean size) from canonical CCSD(T) on average, and at most 0.04 eV (3%), and bound every complex a little too weakly.", "charges_and_bond_orders": "Charges, Wiberg's bond orders (both in intrinsic atomic orbitals) and frontier levels are ωB97M-V's in SMD. Atoms are numbered by their lines in that point's own structure, and angles are in degrees.", "free_energies": "A free energy adds to each method's energy the zero-point and thermal terms of a rigid rotor and harmonic oscillator, with Grimme's free-rotor entropy for soft modes, at 1 mol/L. Each state is the lowest arrangement that was found for it, with no symmetry number or entropy of conformers, so values are for one bond. Changes of conformer and of hydrogen bonds, the moves of protons away from an intermediate's centre or within the reactants' and products' complexes, and a metal's uptake of water are all taken to be fast.", "barriers_and_rates": "The barrier is the largest rise in free energy along the path, from the separate reactants, their complex, or any intermediate that is reached before that rise's top. B3LYP-D4, with estimated thermal terms, judges which minima off the path are so reached. But where such a minimum seemed deep enough to raise the barrier, and its way in lay within about 30 kJ/mol of that top, ωB97M-V at 25 °C settles it for all methods. Every method's barrier is along the path that is lowest by ωB97M-V, which needn't be its own lowest. Rates are Eyring's, with no tunnelling or recrossing. The continuum is that of pure water at 25 °C at every temperature, which is a rough stand-in for a hot or concentrated bath, and its own entropy is counted in the energy. Bringing molecules together costs a gas's entropy here, so a barrier from the separate reactants probably grows too fast with temperature, by roughly 15 kJ/mol in 100 K, and these rates give no reliable activation energy."}, "known_errors": "These calculations missed their check against measurements, in every method. On 31 measured rates of molecules in water, ωB97M-V's barriers are 13 kJ/mol (17%) off on average, which is over a hundredfold in rate. It orders 49 of 53 clearly different pairs of molecules' rates rightly, but its differences are about as far off as the measured ones are large. Against 19 etch rates of Si, Ge and their compounds, each taken as one site's barrier, it's 27 kJ/mol (30%) off, and orders only 16 of 21 clear pairs rightly, so it doesn't predict selectivities. Its 22 activation energies are 30 kJ/mol (51%) too low on average. No molecule tested an oxidation, fluoride's attack on Si, or any bond of Si or Ge but Si–O, and nothing tested HfO₂, ZrO₂, a low-k film or any III–V compound but AlN. For metals, ωB97M-V's barriers are 15 kJ/mol (29%) too low on average for eight exchanges on dissolved Al and Ga. Against nine etch rates of metals' oxides they are 44 (54%) too low, and order only 8 of 14 clear pairs rightly. In our own tests, three new searches in place of the one, with an earlier and less thorough way of following them up, moved 102 barriers by 4 kJ/mol (6%) on average, 13 of them by over 10, and by at most 26. Converging and vibrating the structures again in a triple-zeta basis on every atom moved 21 smaller cases' barriers by 1.2 kJ/mol (1.4%) on average, and by at most 4. The forces leave out the grid's response. Adding it, on a finer grid, moved 34 structures' free energies by 0.3 kJ/mol on average (0.4% of a typical barrier), and by at most 3.", "separate_reactants": {"about": "The zero of every level is the cluster alone at 1 mol/L, and the etchant together with its waters at 1 mol/L, each in the continuum. Its metal has taken up no more water there, so the other levels include any that it then binds.", "cluster": {"centre": "Hf6", "centre's_charge": 1.92, "centre's_neighbours": [{"atoms": "Hf6–O5", "group": "O(Hf), which leaves", "length_ang": 1.962, "bond_order": 0.92, "charge": -0.86, "hydrogen_bonds_accepted": 0}, {"atoms": "Hf6–O7", "group": "OH", "length_ang": 1.98, "bond_order": 0.88, "charge": -0.89, "hydrogen_bonds_accepted": 0, "angle_from_the_leaving_atom": 102}, {"atoms": "Hf6–O8", "group": "OH", "length_ang": 1.989, "bond_order": 0.87, "charge": -0.87, "hydrogen_bonds_accepted": 0, "angle_from_the_leaving_atom": 111}, {"atoms": "Hf6–F9", "group": "F", "length_ang": 1.979, "bond_order": 0.7, "charge": -0.58, "hydrogen_bonds_accepted": 0, "angle_from_the_leaving_atom": 111}], "highest_filled_eV": -11.003, "lowest_empty_eV": 0.509, "imaginary_modes_counted_as_real_per_cm": ["34i"]}, "etchant_with_its_waters": {"molecules": "H₃PO₄ + 3 H₂O", "highest_filled_eV": -11.023, "imaginary_modes_counted_as_real_per_cm": ["14i"]}}, "mechanism": "binding first: the metal takes a new group, beside its waters or in place of one, and the bond breaks afterwards", "lowest_path_found": [{"point": "the reactants' complex", "molecules": "Hf₂H₁₂O₉F⁺ + H₂PO₄⁻", "free_energy_at_25_C_kJ_per_mol": {"ωB97M-V": -115.7, "PBE0-D3(BJ)": -98.5, "r²SCAN-D4": -112.4, "LC-ωPBE-D3(BJ)": -116.2, "ωB97M-V in C-PCM": -138.3}, "energy_without_thermal_terms_by_ωB97M-V_kJ_per_mol": -197.6, "centre": "Hf6", "centre's_charge": 1.82, "centre's_neighbours": [{"atoms": "Hf6–O5", "group": "OH(Hf), which leaves", "length_ang": 2.129, "bond_order": 0.51, "charge": -0.81, "hydrogen_bonds_accepted": 0}, {"atoms": "Hf6–O1", "group": "OH₂", "length_ang": 2.273, "bond_order": 0.35, "charge": -0.71, "hydrogen_bonds_accepted": 0, "angle_from_the_leaving_atom": 84}, {"atoms": "Hf6–O8", "group": "OH₂", "length_ang": 2.258, "bond_order": 0.37, "charge": -0.71, "hydrogen_bonds_accepted": 0, "angle_from_the_leaving_atom": 80}, {"atoms": "Hf6–F9", "group": "F", "length_ang": 1.995, "bond_order": 0.68, "charge": -0.58, "hydrogen_bonds_accepted": 0, "angle_from_the_leaving_atom": 160}, {"atoms": "Hf6–O16", "group": "OH", "length_ang": 2.025, "bond_order": 0.78, "charge": -0.82, "hydrogen_bonds_accepted": 1, "angle_from_the_leaving_atom": 93}, {"atoms": "Hf6–O17", "group": "OH", "length_ang": 2.025, "bond_order": 0.77, "charge": -0.82, "hydrogen_bonds_accepted": 1, "angle_from_the_leaving_atom": 94}]}, {"point": "saddle 1", "what": "Between the two ends of its descents, Hf6–O10 forms.", "unstable_mode_per_cm": "51i", "that_mode_mostly_changes": ["Hf6–O10"], "free_energy_at_25_C_kJ_per_mol": {"ωB97M-V": -105.0, "PBE0-D3(BJ)": -85.4, "r²SCAN-D4": -103.2, "LC-ωPBE-D3(BJ)": -102.3, "ωB97M-V in C-PCM": -143.4}, "energy_without_thermal_terms_by_ωB97M-V_kJ_per_mol": -188.5, "centre": "Hf6", "centre's_charge": 1.82, "centre's_neighbours": [{"atoms": "Hf6–O5", "group": "O(Hf), which leaves", "length_ang": 1.988, "bond_order": 0.84, "charge": -0.84, "hydrogen_bonds_accepted": 0}, {"atoms": "Hf6–O7", "group": "OH", "length_ang": 2.015, "bond_order": 0.8, "charge": -0.9, "hydrogen_bonds_accepted": 0, "angle_from_the_leaving_atom": 132}, {"atoms": "Hf6–O8", "group": "OH", "length_ang": 2.063, "bond_order": 0.68, "charge": -0.83, "hydrogen_bonds_accepted": 1, "angle_from_the_leaving_atom": 95}, {"atoms": "Hf6–F9", "group": "F", "length_ang": 1.98, "bond_order": 0.71, "charge": -0.57, "hydrogen_bonds_accepted": 0, "angle_from_the_leaving_atom": 115}, {"atoms": "Hf6–O10", "group": "O(P)", "length_ang": 2.975, "bond_order": 0.1, "charge": -1.02, "hydrogen_bonds_accepted": 1, "angle_from_the_leaving_atom": 73}, {"atoms": "Hf6–O16", "group": "OH₂", "length_ang": 2.304, "bond_order": 0.34, "charge": -0.72, "hydrogen_bonds_accepted": 0, "angle_from_the_leaving_atom": 83}]}, {"point": "intermediate 1", "what": "an intermediate with the bond whole, and a new group other than water on the metal", "molecules": "Hf₂H₁₄PO₁₃F", "free_energy_at_25_C_kJ_per_mol": {"ωB97M-V": -165.7, "PBE0-D3(BJ)": -137.7, "r²SCAN-D4": -155.1, "LC-ωPBE-D3(BJ)": -162.3, "ωB97M-V in C-PCM": -211.3}, "energy_without_thermal_terms_by_ωB97M-V_kJ_per_mol": -241.1, "centre": "Hf6", "centre's_charge": 1.74, "centre's_neighbours": [{"atoms": "Hf6–O5", "group": "O(Hf), which leaves", "length_ang": 1.967, "bond_order": 0.91, "charge": -0.81, "hydrogen_bonds_accepted": 0}, {"atoms": "Hf6–O7", "group": "OH", "length_ang": 2.011, "bond_order": 0.84, "charge": -0.87, "hydrogen_bonds_accepted": 0, "angle_from_the_leaving_atom": 100}, {"atoms": "Hf6–O8", "group": "OH₂", "length_ang": 2.322, "bond_order": 0.31, "charge": -0.72, "hydrogen_bonds_accepted": 0, "angle_from_the_leaving_atom": 90}, {"atoms": "Hf6–F9", "group": "F", "length_ang": 2.004, "bond_order": 0.65, "charge": -0.6, "hydrogen_bonds_accepted": 0, "angle_from_the_leaving_atom": 100}, {"atoms": "Hf6–O13", "group": "O(P)", "length_ang": 2.102, "bond_order": 0.56, "charge": -0.98, "hydrogen_bonds_accepted": 0, "angle_from_the_leaving_atom": 96}, {"atoms": "Hf6–O17", "group": "OH₂", "length_ang": 2.333, "bond_order": 0.29, "charge": -0.7, "hydrogen_bonds_accepted": 0, "angle_from_the_leaving_atom": 172}]}, {"point": "saddle 2", "what": "Between the two ends of its descents, H18 moves from O12 to O5.", "unstable_mode_per_cm": "925i", "that_mode_mostly_changes": ["O5–H18", "O12–H18"], "free_energy_at_25_C_kJ_per_mol": {"ωB97M-V": -147.0, "PBE0-D3(BJ)": -121.4, "r²SCAN-D4": -142.6, "LC-ωPBE-D3(BJ)": -147.6, "ωB97M-V in C-PCM": -173.9}, "energy_without_thermal_terms_by_ωB97M-V_kJ_per_mol": -221.1, "centre": "Hf6", "centre's_charge": 1.78, "centre's_neighbours": [{"atoms": "Hf6–O5", "group": "OH(Hf), which leaves", "length_ang": 2.12, "bond_order": 0.55, "charge": -0.83, "hydrogen_bonds_accepted": 0}, {"atoms": "Hf6–O8", "group": "OH", "length_ang": 2.051, "bond_order": 0.7, "charge": -0.83, "hydrogen_bonds_accepted": 1, "angle_from_the_leaving_atom": 100}, {"atoms": "Hf6–F9", "group": "F", "length_ang": 2.001, "bond_order": 0.68, "charge": -0.58, "hydrogen_bonds_accepted": 0, "angle_from_the_leaving_atom": 161}, {"atoms": "Hf6–O10", "group": "O(P)", "length_ang": 2.123, "bond_order": 0.56, "charge": -0.98, "hydrogen_bonds_accepted": 0, "angle_from_the_leaving_atom": 83}, {"atoms": "Hf6–O15", "group": "OH", "length_ang": 2.067, "bond_order": 0.67, "charge": -0.85, "hydrogen_bonds_accepted": 1, "angle_from_the_leaving_atom": 84}, {"atoms": "Hf6–O17", "group": "OH₂", "length_ang": 2.32, "bond_order": 0.31, "charge": -0.69, "hydrogen_bonds_accepted": 0, "angle_from_the_leaving_atom": 80}], "other_changing_bonds": [{"atoms": "O5–H18", "length_ang": 1.199, "bond_order": 0.41}, {"atoms": "O12–H18", "length_ang": 1.231, "bond_order": 0.4}]}, {"point": "intermediate 2", "what": "an intermediate with the bond whole, and a new group other than water on the metal", "molecules": "Hf₂H₁₄PO₁₃F", "free_energy_at_25_C_kJ_per_mol": {"ωB97M-V": -161.0, "PBE0-D3(BJ)": -131.1, "r²SCAN-D4": -148.7, "LC-ωPBE-D3(BJ)": -160.1, "ωB97M-V in C-PCM": -194.1}, "energy_without_thermal_terms_by_ωB97M-V_kJ_per_mol": -247.0, "centre": "Hf6", "centre's_charge": 1.78, "centre's_neighbours": [{"atoms": "Hf6–O5", "group": "OH(Hf), which leaves", "length_ang": 2.178, "bond_order": 0.45, "charge": -0.81, "hydrogen_bonds_accepted": 0}, {"atoms": "Hf6–O7", "group": "OH", "length_ang": 2.076, "bond_order": 0.65, "charge": -0.86, "hydrogen_bonds_accepted": 1, "angle_from_the_leaving_atom": 81}, {"atoms": "Hf6–O8", "group": "OH₂", "length_ang": 2.311, "bond_order": 0.31, "charge": -0.72, "hydrogen_bonds_accepted": 0, "angle_from_the_leaving_atom": 94}, {"atoms": "Hf6–F9", "group": "F", "length_ang": 2.001, "bond_order": 0.68, "charge": -0.58, "hydrogen_bonds_accepted": 0, "angle_from_the_leaving_atom": 175}, {"atoms": "Hf6–O13", "group": "O(P)", "length_ang": 2.109, "bond_order": 0.56, "charge": -0.96, "hydrogen_bonds_accepted": 0, "angle_from_the_leaving_atom": 84}, {"atoms": "Hf6–O17", "group": "OH", "length_ang": 2.001, "bond_order": 0.86, "charge": -0.86, "hydrogen_bonds_accepted": 0, "angle_from_the_leaving_atom": 91}]}, {"point": "saddle 3", "what": "Between the two ends of its descents, Hf6–O5 breaks.", "unstable_mode_per_cm": "46i", "that_mode_mostly_changes": ["O5–Hf6"], "free_energy_at_25_C_kJ_per_mol": {"ωB97M-V": -114.4, "PBE0-D3(BJ)": -93.9, "r²SCAN-D4": -111.7, "LC-ωPBE-D3(BJ)": -115.7, "ωB97M-V in C-PCM": -138.5}, "energy_without_thermal_terms_by_ωB97M-V_kJ_per_mol": -193.8, "centre": "Hf6", "centre's_charge": 1.83, "centre's_neighbours": [{"atoms": "Hf6–O5", "group": "OH(Hf), which leaves", "length_ang": 3.317, "bond_order": 0.04, "charge": -0.79, "hydrogen_bonds_accepted": 1}, {"atoms": "Hf6–O7", "group": "OH", "length_ang": 2.089, "bond_order": 0.61, "charge": -0.86, "hydrogen_bonds_accepted": 1, "angle_from_the_leaving_atom": 94}, {"atoms": "Hf6–O8", "group": "OH", "length_ang": 2.07, "bond_order": 0.65, "charge": -0.85, "hydrogen_bonds_accepted": 1, "angle_from_the_leaving_atom": 69}, {"atoms": "Hf6–F9", "group": "F", "length_ang": 2.011, "bond_order": 0.64, "charge": -0.6, "hydrogen_bonds_accepted": 0, "angle_from_the_leaving_atom": 74}, {"atoms": "Hf6–O12", "group": "O(P)", "length_ang": 2.074, "bond_order": 0.61, "charge": -0.95, "hydrogen_bonds_accepted": 0, "angle_from_the_leaving_atom": 71}, {"atoms": "Hf6–O17", "group": "OH", "length_ang": 1.987, "bond_order": 0.9, "charge": -0.85, "hydrogen_bonds_accepted": 0, "angle_from_the_leaving_atom": 171}], "other_imaginary_modes_counted_as_real_per_cm": ["74i"]}, {"point": "the products' complex", "molecules": "HfH₈PO₈F + HfH₆O₅", "free_energy_at_25_C_kJ_per_mol": {"ωB97M-V": -125.5, "PBE0-D3(BJ)": -108.9, "r²SCAN-D4": -124.6, "LC-ωPBE-D3(BJ)": -126.7, "ωB97M-V in C-PCM": -164.5}, "energy_without_thermal_terms_by_ωB97M-V_kJ_per_mol": -207.8, "centre": "Hf6", "centre's_charge": 1.78, "centre's_neighbours": [{"atoms": "Hf6–O5", "group": "OH(Hf), which leaves", "length_ang": 4.703, "bond_order": 0, "charge": -0.84, "hydrogen_bonds_accepted": 1}, {"atoms": "Hf6–O7", "group": "OH₂", "length_ang": 2.227, "bond_order": 0.39, "charge": -0.72, "hydrogen_bonds_accepted": 0}, {"atoms": "Hf6–O8", "group": "OH", "length_ang": 2.054, "bond_order": 0.7, "charge": -0.82, "hydrogen_bonds_accepted": 1}, {"atoms": "Hf6–F9", "group": "F", "length_ang": 1.994, "bond_order": 0.68, "charge": -0.58, "hydrogen_bonds_accepted": 0}, {"atoms": "Hf6–O12", "group": "O(P)", "length_ang": 2.098, "bond_order": 0.56, "charge": -0.95, "hydrogen_bonds_accepted": 0}, {"atoms": "Hf6–O16", "group": "OH₂", "length_ang": 2.291, "bond_order": 0.34, "charge": -0.71, "hydrogen_bonds_accepted": 0}, {"atoms": "Hf6–O17", "group": "OH", "length_ang": 1.997, "bond_order": 0.86, "charge": -0.86, "hydrogen_bonds_accepted": 0}]}], "barrier": {"at_25_C_kJ_per_mol": {"ωB97M-V": 51.3, "PBE0-D3(BJ)": 43.8, "r²SCAN-D4": 43.4, "LC-ωPBE-D3(BJ)": 46.6, "ωB97M-V in C-PCM": 72.7}, "range_over_the_methods_kJ_per_mol": 29.3, "that_range_as_percent_of_ωB97M-V's_barrier": 57, "by_ωB97M-V_it_runs": "from intermediate 1 to saddle 3", "its_parts_by_ωB97M-V_kJ_per_mol": {"energy_in_a_vacuum": 139.0, "the_continuum": -91.7, "zero_point_energy": -4.5, "thermal_enthalpy": -7.2, "minus_T_times_entropy": 15.7}, "the_same_rise_by_the_structures'_B3LYP-D4_kJ_per_mol": 36.3}, "rates": [{"celsius": 25, "barrier_by_ωB97M-V_kJ_per_mol": 51.3, "log10_of_the_rate_per_second_with_1_mol_per_L_of_etchant": {"ωB97M-V": 3.8, "PBE0-D3(BJ)": 5.1, "r²SCAN-D4": 5.2, "LC-ωPBE-D3(BJ)": 4.6, "ωB97M-V in C-PCM": 0.0}}, {"celsius": 80, "barrier_by_ωB97M-V_kJ_per_mol": 53.9, "log10_of_the_rate_per_second_with_1_mol_per_L_of_etchant": {"ωB97M-V": 4.9, "PBE0-D3(BJ)": 6.0, "r²SCAN-D4": 6.1, "LC-ωPBE-D3(BJ)": 5.6, "ωB97M-V in C-PCM": 1.7}}, {"celsius": 160, "barrier_by_ωB97M-V_kJ_per_mol": 57.7, "log10_of_the_rate_per_second_with_1_mol_per_L_of_etchant": {"ωB97M-V": 6.0, "PBE0-D3(BJ)": 6.9, "r²SCAN-D4": 7.0, "LC-ωPBE-D3(BJ)": 6.6, "ωB97M-V in C-PCM": 3.4}}], "another_path": {"mechanism": "binding first: the metal takes a new group, beside its waters or in place of one, and the bond breaks afterwards", "points": ["the reactants' complex", "saddle 1", "intermediate 1", "saddle 2", "intermediate 2", {"point": "saddle 4", "what": "Between the two ends of its descents, H27 moves from O13 to O5.", "unstable_mode_per_cm": "447i", "that_mode_mostly_changes": ["O13–H27", "O5–H27"], "free_energy_at_25_C_kJ_per_mol": {"ωB97M-V": -127.0, "PBE0-D3(BJ)": -106.2, "r²SCAN-D4": -127.3, "LC-ωPBE-D3(BJ)": -129.2, "ωB97M-V in C-PCM": -149.5}, "energy_without_thermal_terms_by_ωB97M-V_kJ_per_mol": -212.5, "note": "By ωB97M-V, with the thermal terms, it lies under a neighbouring minimum, and so is no barrier from that side.", "centre": "Hf6", "centre's_charge": 1.79, "centre's_neighbours": [{"atoms": "Hf6–O5", "group": "OH₂(Hf), which leaves", "length_ang": 2.352, "bond_order": 0.28, "charge": -0.73, "hydrogen_bonds_accepted": 0}, {"atoms": "Hf6–O8", "group": "OH", "length_ang": 1.934, "bond_order": 1.04, "charge": -0.77, "hydrogen_bonds_accepted": 0, "angle_from_the_leaving_atom": 178}, {"atoms": "Hf6–F9", "group": "F", "length_ang": 1.983, "bond_order": 0.7, "charge": -0.57, "hydrogen_bonds_accepted": 0, "angle_from_the_leaving_atom": 82}, {"atoms": "Hf6–O10", "group": "O(P)", "length_ang": 2.048, "bond_order": 0.69, "charge": -0.94, "hydrogen_bonds_accepted": 0, "angle_from_the_leaving_atom": 80}, {"atoms": "Hf6–O16", "group": "OH₂", "length_ang": 2.205, "bond_order": 0.41, "charge": -0.72, "hydrogen_bonds_accepted": 0, "angle_from_the_leaving_atom": 79}, {"atoms": "Hf6–O17", "group": "OH₂", "length_ang": 2.214, "bond_order": 0.4, "charge": -0.72, "hydrogen_bonds_accepted": 0, "angle_from_the_leaving_atom": 86}], "other_changing_bonds": [{"atoms": "O5–H27", "length_ang": 1.155, "bond_order": 0.46}, {"atoms": "O13–H27", "length_ang": 1.274, "bond_order": 0.36}]}, {"point": "intermediate 3", "what": "an intermediate with the bond whole, and a new group other than water on the metal", "molecules": "Hf₂H₁₄PO₁₃F", "free_energy_at_25_C_kJ_per_mol": {"ωB97M-V": -117.3, "PBE0-D3(BJ)": -96.0, "r²SCAN-D4": -115.4, "LC-ωPBE-D3(BJ)": -117.9, "ωB97M-V in C-PCM": -136.2}, "energy_without_thermal_terms_by_ωB97M-V_kJ_per_mol": -209.1, "centre": "Hf6", "centre's_charge": 1.79, "centre's_neighbours": [{"atoms": "Hf6–O5", "group": "OH₂(Hf), which leaves", "length_ang": 2.367, "bond_order": 0.27, "charge": -0.69, "hydrogen_bonds_accepted": 0}, {"atoms": "Hf6–O7", "group": "OH₂", "length_ang": 2.205, "bond_order": 0.41, "charge": -0.72, "hydrogen_bonds_accepted": 0, "angle_from_the_leaving_atom": 77}, {"atoms": "Hf6–O8", "group": "OH", "length_ang": 1.934, "bond_order": 1.04, "charge": -0.77, "hydrogen_bonds_accepted": 0, "angle_from_the_leaving_atom": 178}, {"atoms": "Hf6–F9", "group": "F", "length_ang": 1.984, "bond_order": 0.69, "charge": -0.57, "hydrogen_bonds_accepted": 0, "angle_from_the_leaving_atom": 82}, {"atoms": "Hf6–O10", "group": "O(P)", "length_ang": 2.034, "bond_order": 0.72, "charge": -0.93, "hydrogen_bonds_accepted": 0, "angle_from_the_leaving_atom": 79}, {"atoms": "Hf6–O17", "group": "OH₂", "length_ang": 2.214, "bond_order": 0.4, "charge": -0.72, "hydrogen_bonds_accepted": 0, "angle_from_the_leaving_atom": 87}]}, {"point": "saddle 5", "what": "Between the two ends of its descents, Hf6–O5 breaks.", "unstable_mode_per_cm": "133i", "that_mode_mostly_changes": ["O5–Hf6"], "free_energy_at_25_C_kJ_per_mol": {"ωB97M-V": -111.7, "PBE0-D3(BJ)": -90.3, "r²SCAN-D4": -108.2, "LC-ωPBE-D3(BJ)": -110.4, "ωB97M-V in C-PCM": -132.5}, "energy_without_thermal_terms_by_ωB97M-V_kJ_per_mol": -191.5, "centre": "Hf6", "centre's_charge": 1.83, "centre's_neighbours": [{"atoms": "Hf6–O5", "group": "OH₂(Hf), which leaves", "length_ang": 3.304, "bond_order": 0.04, "charge": -0.69, "hydrogen_bonds_accepted": 0}, {"atoms": "Hf6–O7", "group": "OH₂", "length_ang": 2.213, "bond_order": 0.41, "charge": -0.71, "hydrogen_bonds_accepted": 0, "angle_from_the_leaving_atom": 67}, {"atoms": "Hf6–O8", "group": "OH", "length_ang": 1.975, "bond_order": 0.94, "charge": -0.83, "hydrogen_bonds_accepted": 0, "angle_from_the_leaving_atom": 176}, {"atoms": "Hf6–F9", "group": "F", "length_ang": 2.041, "bond_order": 0.56, "charge": -0.58, "hydrogen_bonds_accepted": 1, "angle_from_the_leaving_atom": 88}, {"atoms": "Hf6–O10", "group": "O(P)", "length_ang": 2.042, "bond_order": 0.69, "charge": -0.94, "hydrogen_bonds_accepted": 0, "angle_from_the_leaving_atom": 74}, {"atoms": "Hf6–O17", "group": "OH", "length_ang": 1.991, "bond_order": 0.86, "charge": -0.86, "hydrogen_bonds_accepted": 0, "angle_from_the_leaving_atom": 74}]}, "the products' complex"], "barrier_at_25_C_kJ_per_mol": {"ωB97M-V": 53.9, "PBE0-D3(BJ)": 47.3, "r²SCAN-D4": 46.9, "LC-ωPBE-D3(BJ)": 51.9, "ωB97M-V in C-PCM": 78.8}}, "net_reaction": {"about": "That bond's reaction with the neutral reagent, between separate molecules in the continuum with no explicit water, each at 1 mol/L but for water, which is pure. Against eight measured equilibria, ωB97M-V's net reactions are 28 kJ/mol (109%) too favourable for the four in which HF replaces a borate's OH, and 6 (47%) off on average for the rest.", "smiles": "O=P(O)(O)O + [OH][Hf]([OH])([OH])[O][Hf]([OH])([OH])[F] >> O=P(O)(O)[O][Hf]([OH])([OH])[F] + [OH][Hf]([OH])([OH])[OH]", "free_energy_at_25_C_kJ_per_mol": {"ωB97M-V": -14.9, "PBE0-D3(BJ)": -13.7, "r²SCAN-D4": -11.3, "LC-ωPBE-D3(BJ)": -17.9, "CCSD(T)": -8.9, "ωB97M-V in C-PCM": -3.9}, "energy_without_thermal_terms_by_ωB97M-V_kJ_per_mol": -9.1}, "other_saddles_or_held_points": {"about": "These are the structures' own B3LYP-D4 energies, with no thermal terms, above the reactants' complex. None is on the paths above.", "list": [{"between": ["the reactants' complex", "intermediate 2"], "is_a_saddle": true, "energy_kJ_per_mol": 26.4, "changing_bonds_ang": ["Hf–O 2.95"]}, {"between": ["the reactants' complex", "an intermediate with the bond whole, and a new group other than water on the metal"], "is_a_saddle": true, "energy_kJ_per_mol": 27.5, "changing_bonds_ang": ["Hf–O 2.87"]}, {"between": ["intermediate 2", "an intermediate with the bond whole, and a new group other than water on the metal"], "is_a_saddle": true, "energy_kJ_per_mol": 36.1, "changing_bonds_ang": ["O–H 2.71"]}]}, "starts_in_the_search": 9470, "series": ["M(OH)₂F–OM(OH)₃, in which what changes is the element M", "Hf(OH)₂F–OHf(OH)₃ with each etchant"], "structures_ang": {"the separate cluster": ["O 1.640 -1.171 -0.438", "Hf 0.904 -0.185 1.151", "O 0.661 -1.398 2.707", "O 2.119 1.329 1.581", "O -0.874 0.432 0.547", "Hf -1.859 0.207 -1.135", "O -0.525 -0.728 -2.261", "O -2.336 1.966 -1.932", "F -3.474 -0.909 -0.883", "H 2.053 -2.045 -0.393", "H 1.219 -1.439 3.496", "H 1.900 2.271 1.595", "H 0.303 -0.984 -1.795", "H -1.731 2.655 -2.241"], "the reactants' complex": ["O 1.723 0.922 1.991", "Hf -1.759 -0.106 1.466", "O -0.812 1.296 2.545", "O -2.780 0.586 -0.381", "O -0.195 -0.150 0.030", "Hf 1.931 -0.254 0.057", "O -1.065 -1.907 2.077", "O 1.440 -2.038 1.352", "F 3.784 -0.571 0.722", "O -1.043 1.193 -4.666", "P -0.368 0.761 -3.410", "O 0.313 2.043 -2.738", "O -1.231 0.055 -2.369", "O 0.842 -0.216 -3.776", "O -3.549 -0.162 2.268", "O 1.994 -1.326 -1.660", "O 2.166 1.502 -0.923", "H 0.786 1.127 2.297", "H -1.113 1.619 3.407", "H -3.734 0.465 -0.502", "H 0.496 -2.087 1.710", "H 2.039 -2.322 2.059", "H 1.278 -0.657 -2.981", "H 1.001 1.844 -2.029", "H -1.450 -2.407 2.811", "H -4.510 -0.205 2.297", "H -2.311 0.467 -1.269", "H 1.927 -2.290 -1.708", "H 2.214 0.617 2.770", "H -0.506 -0.123 -0.922", "H 2.491 2.322 -0.524"], "saddle 1": ["O 0.193 -0.782 2.529", "Hf 1.548 -0.882 0.747", "O 1.952 -2.759 1.319", "O 3.040 -0.606 -0.619", "O 0.167 -1.112 -0.637", "Hf -0.554 -0.344 -2.323", "O -0.936 1.549 -2.901", "O -2.477 -1.026 -2.021", "F -0.332 -1.477 -3.932", "O -1.537 1.362 -0.093", "P -2.565 0.858 0.898", "O -3.636 2.016 1.221", "O -3.418 -0.291 0.225", "O -2.056 0.433 2.248", "O 0.912 1.280 0.708", "O 1.664 0.134 -2.723", "O 3.052 0.038 2.243", "H -0.702 -0.302 2.423", "H -3.068 -0.598 -0.696", "H 3.944 -0.305 -0.452", "H -1.251 2.180 -2.235", "H -3.145 -0.957 -2.718", "H 0.023 -1.609 3.004", "H 2.313 -0.144 -2.003", "H 1.519 -3.320 1.975", "H -0.052 1.393 0.411", "H 1.043 1.835 1.492", "H 2.720 0.299 3.119", "H 2.081 -0.024 -3.583", "H 3.618 0.767 1.941", "H -4.059 2.393 0.432"], "intermediate 1": ["O 3.911 0.010 1.124", "Hf 1.614 0.319 1.427", "O 1.726 -1.721 0.454", "O 2.121 2.189 1.986", "O -0.347 0.448 1.300", "Hf -2.179 0.369 0.590", "O -2.976 -0.961 1.870", "O -1.613 1.874 -1.086", "F -2.930 2.037 1.408", "O -0.033 0.224 -2.412", "P -0.653 -1.130 -2.064", "O 0.363 -2.183 -1.684", "O -1.753 -0.946 -0.994", "O -1.511 -1.651 -3.327", "O 1.829 0.926 -0.737", "O 1.777 -0.572 3.216", "O -4.232 0.393 -0.518", "H 4.461 0.791 0.950", "H 1.196 -1.913 -0.396", "H -0.974 1.417 -1.706", "H -0.965 -1.887 -4.096", "H -1.196 2.705 -0.811", "H 2.695 0.827 -1.160", "H 1.580 -2.470 1.052", "H -2.484 -1.417 2.566", "H 1.130 0.648 -1.418", "H 2.590 -0.843 3.663", "H 2.131 2.954 1.396", "H 4.217 -0.681 0.513", "H -5.041 0.614 -0.028", "H -4.453 -0.369 -1.079"], "saddle 2": ["O 1.349 -1.457 -1.624", "Hf -0.034 -1.671 -0.139", "O 0.894 -2.963 1.006", "O -1.844 -1.521 1.214", "O 0.423 0.096 0.739", "Hf -0.571 1.965 0.621", "O -1.161 -3.483 -0.959", "O -1.551 1.742 -1.167", "F -1.136 3.836 1.050", "O 1.182 2.534 -0.431", "P 2.549 1.827 -0.666", "O 2.721 0.801 0.492", "O 3.686 2.778 -0.840", "O 2.396 0.967 -2.012", "O -2.072 1.003 1.668", "O -1.467 -0.783 -1.621", "O 0.724 2.311 2.515", "H 1.594 0.347 0.687", "H 0.989 -3.855 1.358", "H 1.967 0.066 -1.877", "H -0.800 -4.373 -0.813", "H -1.233 2.236 -1.938", "H -1.589 -3.490 -1.831", "H -1.553 0.231 -1.514", "H 2.103 -2.064 -1.668", "H -2.943 1.404 1.800", "H -2.055 -0.547 1.438", "H 1.613 1.919 2.442", "H -2.368 -1.139 -1.669", "H 0.860 3.228 2.806", "H -2.672 -1.943 0.935"], "intermediate 2": ["O -0.190 3.449 1.251", "Hf -0.300 1.710 0.368", "O -2.266 1.218 0.648", "O 0.404 0.514 1.899", "O -0.330 0.088 -1.048", "Hf 0.880 -1.716 -1.194", "O 2.295 -0.329 -1.813", "O 1.893 -1.374 0.854", "F 2.077 -3.320 -1.167", "O -2.408 -3.593 1.497", "P -1.723 -2.341 1.079", "O -2.782 -1.317 0.494", "O -0.617 -2.555 0.030", "O -1.080 -1.639 2.351", "O 1.788 1.821 -0.474", "O -0.824 2.890 -1.531", "O 0.048 -2.194 -2.950", "H -0.127 4.384 1.469", "H -2.832 1.699 1.268", "H 0.732 0.908 2.720", "H 3.230 -0.581 -1.790", "H 1.845 -2.137 1.451", "H -0.541 -0.805 2.183", "H -2.570 -0.322 0.569", "H 2.083 1.004 -1.016", "H 2.507 2.034 0.141", "H 1.425 -0.626 1.335", "H -0.644 2.480 -2.393", "H -0.536 3.815 -1.599", "H -1.229 -0.098 -1.361", "H -0.208 -3.068 -3.273"], "saddle 3": ["O -2.877 2.237 0.415", "Hf -1.432 0.906 0.690", "O -2.521 -0.820 0.641", "O 0.362 2.221 0.805", "O -0.827 0.716 -1.241", "Hf 2.276 -0.454 -1.149", "O 2.284 -0.636 0.932", "O 2.234 1.589 -0.820", "F 1.878 -0.087 -3.086", "O -1.149 -1.532 -2.438", "P -0.402 -2.648 -1.599", "O 0.952 -2.050 -1.154", "O -1.268 -2.890 -0.295", "O -0.292 -3.911 -2.373", "O -0.072 -0.452 1.818", "O -1.652 1.571 2.856", "O 4.142 -1.086 -1.400", "H -3.489 2.676 1.021", "H -3.436 -0.809 0.322", "H 1.145 2.011 0.172", "H 2.868 -0.065 1.453", "H 2.238 2.179 -1.588", "H 0.729 2.470 1.667", "H -1.752 -2.074 0.080", "H 0.910 -0.537 1.491", "H -0.396 -1.348 1.993", "H -1.048 -0.602 -2.027", "H -1.296 1.057 3.598", "H -2.405 2.087 3.186", "H -0.287 1.369 -1.709", "H 4.583 -1.089 -2.263"], "the products' complex": ["O -3.043 2.332 2.301", "Hf -1.871 1.112 1.286", "O -2.851 -0.691 1.385", "O -0.270 2.595 0.831", "O -2.374 1.224 -0.712", "Hf 2.130 -0.118 -0.899", "O 1.927 -0.444 1.295", "O 1.801 1.868 -0.491", "F 2.109 0.286 -2.851", "O -2.004 -0.968 -2.031", "P -0.887 -1.790 -1.275", "O 0.136 -0.758 -0.765", "O -1.577 -2.457 -0.020", "O -0.294 -2.853 -2.142", "O -0.325 0.232 2.317", "O 2.270 -2.321 -1.511", "O 4.107 -0.255 -0.658", "H -3.057 2.454 3.261", "H -3.791 -0.727 1.153", "H -0.557 3.444 0.459", "H 2.644 -0.139 1.872", "H 1.982 2.540 -1.165", "H 0.565 2.308 0.303", "H -2.100 -1.799 0.564", "H 1.038 -0.173 1.729", "H -0.575 -0.484 2.921", "H -2.204 -0.077 -1.559", "H 2.994 -2.624 -2.081", "H 1.418 -2.694 -1.867", "H -2.026 1.966 -1.229", "H 4.686 -0.991 -0.421"], "saddle 4": ["O -1.004 -3.114 -1.998", "Hf 0.049 -1.638 -1.177", "O -1.515 -1.070 0.170", "O 1.877 -2.225 -1.784", "O 1.097 0.158 -0.038", "Hf 0.241 2.324 0.295", "O 0.643 -2.778 0.759", "O -0.451 4.118 0.502", "F 2.169 2.787 0.301", "O 0.040 1.568 2.187", "P 0.146 0.219 2.981", "O 0.352 0.409 4.441", "O 1.245 -0.606 2.253", "O -1.234 -0.541 2.742", "O -0.228 -0.175 -2.594", "O 0.245 2.219 -1.908", "O -1.754 1.442 -0.084", "H -1.958 -3.258 -1.943", "H -2.335 -1.578 0.076", "H 2.603 -2.651 -1.311", "H 0.843 -2.141 1.494", "H -0.763 5.021 0.605", "H -1.372 -0.790 1.772", "H 1.005 2.584 -2.388", "H 1.428 -3.343 0.676", "H -0.691 -0.333 -3.429", "H 1.274 -0.219 1.040", "H 1.976 0.242 -0.446", "H 0.059 1.269 -2.276", "H -2.219 1.687 -0.899", "H -1.765 0.414 -0.017"], "intermediate 3": ["O -1.500 -3.290 -1.472", "Hf -0.263 -1.876 -0.866", "O -1.723 -0.773 0.230", "O 1.523 -2.738 -1.193", "O 1.184 0.034 0.015", "Hf 0.598 2.325 -0.087", "O 0.652 1.747 -2.214", "O 0.140 4.197 -0.247", "F 2.569 2.551 -0.058", "O 0.233 1.917 1.873", "P 0.029 0.750 2.912", "O 0.145 1.234 4.318", "O 0.977 -0.386 2.495", "O -1.468 0.233 2.680", "O -0.209 -0.635 -2.505", "O 0.103 -2.597 1.312", "O -1.489 1.669 -0.430", "H -1.323 -4.142 -1.894", "H -2.631 -1.109 0.173", "H 2.195 -3.086 -0.593", "H 1.475 1.879 -2.711", "H -0.049 5.137 -0.316", "H -1.592 -0.191 1.776", "H 0.381 -1.835 1.901", "H 0.316 0.787 -2.403", "H -0.824 -0.735 -3.247", "H 1.254 -0.186 1.024", "H 2.056 -0.139 -0.377", "H 0.798 -3.268 1.402", "H -1.886 1.846 -1.297", "H -1.670 0.681 -0.204"], "saddle 5": ["O 3.315 1.734 -0.836", "Hf 1.450 1.241 -1.359", "O 1.652 -0.687 -2.021", "O 1.520 2.260 -3.063", "O 1.206 0.172 0.634", "Hf -1.103 -2.188 0.501", "O 0.688 -2.666 -0.708", "O -2.420 -3.658 0.541", "F -1.592 -1.518 -1.363", "O -1.985 -0.563 1.368", "P -2.013 0.994 1.496", "O -3.075 1.304 2.664", "O -0.636 1.490 1.921", "O -2.561 1.646 0.255", "O -0.771 0.977 -1.588", "O 0.579 2.866 -0.023", "O 0.061 -2.633 2.054", "H 3.780 1.580 -0.003", "H 1.850 -0.880 -2.949", "H 0.845 2.376 -3.745", "H 1.083 -1.900 -1.272", "H -2.456 -4.337 1.231", "H 1.223 3.507 0.320", "H 0.559 0.544 1.303", "H 1.427 -3.069 -0.227", "H -1.052 0.034 -1.669", "H -1.441 1.365 -0.949", "H 1.613 -0.638 0.971", "H 0.072 2.513 0.767", "H 0.991 -2.834 2.213", "H -2.809 0.969 3.537"]}, "run_times": ["search by a learned potential (OrbMol-v2) plus a model of solvation (31 atoms): 714 s on 32 vCPUs (AMD EPYC).", "convergence of saddles, with the descents to their ends, by B3LYP-D4 in C-PCM water, in PySCF, 20 runs (31 atoms): 960 to 2,189 s each on 16 vCPUs (AMD EPYC, Intel Xeon).", "relaxation of the lowest candidates by B3LYP-D4 in C-PCM water, in PySCF, 12 runs (31 atoms): 490 to 1,799 s each on 16 vCPUs (AMD EPYC, Intel Xeon).", "search by a learned potential (OrbMol-v2) plus a model of solvation, 6 runs (13 to 31 atoms): 147 to 2,854 s each on 16 vCPUs (AMD EPYC, Intel Xeon).", "vibrations by B3LYP-D4 in C-PCM water, in PySCF, 12 runs (31 atoms): 1,364 to 4,010 s each on 32 vCPUs (AMD EPYC, Intel Xeon).", "def2-TZVPD single points in PySCF, in four functionals in SMD water, and in ωB97M-V also in C-PCM and a vacuum, 23 runs (31 atoms): 1,317 to 2,049 s each on 8 vCPUs (AMD EPYC, Intel Xeon).", "relaxation of the lowest candidates by B3LYP-D4 in C-PCM water, in PySCF, 2 runs (13 to 14 atoms): 294 to 360 s each on 8 vCPUs (AMD EPYC).", "vibrations by B3LYP-D4 in C-PCM water, in PySCF, 4 runs (13 to 17 atoms): 182 to 336 s each on 16 vCPUs (AMD EPYC).", "relaxation of the lowest candidates by B3LYP-D4 in C-PCM water, in PySCF, 4 runs (8 to 17 atoms): 66 to 276 s each on 4 vCPUs (AMD EPYC, Intel Xeon).", "def2-TZVPD single points in PySCF, in four functionals in SMD water, and in ωB97M-V also in C-PCM and a vacuum, 6 runs (8 to 17 atoms): 140 to 405 s each on 4 vCPUs (AMD EPYC, Intel Xeon).", "search by a learned potential (OrbMol-v2) plus a model of solvation, 2 runs (8 to 9 atoms): 161 to 290 s each on 4 vCPUs (AMD EPYC).", "vibrations by B3LYP-D4 in C-PCM water, in PySCF, 2 runs (8 to 9 atoms): 79 to 174 s each on 4 vCPUs (AMD EPYC)."]}